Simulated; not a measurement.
{"material": "amorphous Sb₂₈Se₇₂", "nominal_atomic_percent": {"Sb": 28.0, "Se": 72.0}, "how_its_cells_were_made": "A learned potential (a NEP) cooled 6 melts of about 100 atoms (starting temperature 1200 K) at 0.7 K/ps, under 0.3 GPa, and another, PET-MAD, annealed them. VASP, in r²SCAN+rVV10 without spin, then relaxed each glass's atoms and volume at 0 K. The melts were cooled under a load, which was chosen to bring six trial glasses near their measured densities. So fast a quench leaves more disorder than a real glass has, and the composition may really crystallise or unmix.", "cell": "Number 5 of 6. One cell's values scatter about the glass's.", "atoms_in_the_cell": {"Sb": 28, "Se": 72}, "structure": {"method": "A learned potential's quench, last relaxed in r²SCAN+rVV10 by our DFT code.", "cubic_cell_side_angstrom": 14.447, "positions_angstrom": {"Sb": [[4.08, 10.84, 3.11], [6.87, 3.96, 1.44], [9.6, 1.09, 1.08], [9.27, 10.34, 12.65], [2.35, 2.02, 14.0], [8.61, 5.74, 12.35], [12.47, 1.29, 13.12], [14.42, 1.03, 5.5], [0.45, 14.13, 10.95], [2.18, 3.81, 5.27], [8.57, 10.23, 6.9], [3.94, 11.91, 10.45], [5.44, 12.48, 6.52], [5.75, 4.65, 9.61], [9.87, 8.09, 9.78], [10.81, 12.63, 4.91], [14.31, 4.77, 13.91], [7.42, 13.58, 3.37], [6.71, 6.29, 4.77], [10.92, 6.65, 1.32], [4.56, 8.21, 8.08], [0.94, 7.78, 9.49], [0.3, 12.32, 7.64], [3.25, 7.32, 4.32], [12.25, 10.84, 9.96], [14.16, 6.7, 5.85], [2.73, 12.6, 14.17], [13.08, 10.93, 13.42]], "Se": [[6.15, 12.72, 11.58], [3.82, 3.01, 10.27], [7.89, 13.48, 5.93], [12.17, 12.65, 8.09], [10.34, 2.21, 11.85], [7.2, 3.71, 11.53], [3.2, 10.53, 12.6], [10.56, 9.28, 1.23], [7.22, 3.39, 6.05], [12.19, 1.27, 4.07], [0.1, 13.07, 13.99], [10.43, 10.09, 5.12], [6.84, 8.63, 3.45], [5.78, 10.14, 9.24], [9.7, 12.66, 2.5], [12.53, 5.75, 11.08], [4.35, 1.17, 1.15], [5.43, 1.92, 5.42], [6.89, 13.96, 9.67], [2.91, 14.28, 11.74], [9.16, 3.54, 0.27], [10.65, 2.36, 6.81], [6.37, 9.83, 5.49], [0.03, 3.35, 6.64], [10.9, 12.35, 13.18], [1.29, 0.11, 8.47], [2.0, 6.38, 7.05], [8.37, 5.24, 3.11], [12.25, 2.08, 8.59], [5.66, 9.66, 14.03], [3.77, 8.18, 1.78], [1.86, 6.97, 13.33], [1.84, 11.44, 2.03], [8.64, 7.71, 7.47], [11.39, 6.95, 3.91], [0.2, 8.09, 12.1], [7.47, 3.11, 8.37], [10.57, 4.61, 6.25], [3.39, 7.52, 10.3], [5.99, 1.48, 13.87], [11.05, 8.48, 12.31], [8.23, 1.64, 3.23], [7.4, 8.09, 0.57], [7.65, 14.31, 14.21], [7.51, 7.65, 11.05], [3.77, 2.45, 6.94], [10.93, 0.8, 10.05], [10.49, 5.45, 9.94], [3.09, 10.27, 7.2], [12.67, 10.21, 1.49], [12.2, 8.67, 8.58], [13.21, 14.18, 2.6], [14.23, 5.36, 9.5], [13.41, 6.81, 0.81], [13.33, 12.35, 4.08], [14.09, 9.38, 5.94], [4.12, 13.29, 4.48], [6.45, 6.15, 14.07], [1.79, 8.71, 0.64], [12.77, 2.91, 0.64], [0.94, 6.47, 3.54], [9.33, 10.8, 10.02], [14.34, 2.22, 11.57], [4.92, 14.32, 8.51], [1.81, 9.92, 5.22], [3.46, 3.84, 12.49], [4.64, 5.15, 3.63], [5.73, 11.47, 1.05], [1.95, 4.18, 0.98], [11.89, 4.67, 4.21], [0.64, 11.06, 9.88], [1.6, 1.79, 3.66]]}}, "density": {"method": "The volume that VASP's r²SCAN+rVV10 gave after the learned potential's quench.", "known_error": "It was about 4% under the measured density in 32 chalcogenide glasses and films.", "g_per_cm3": 5.01}, "thermal_conductivity": {"method": "Calculated by the harmonic theory of Allen and Feldman, in r²SCAN+rVV10 without spin, by our plane-wave PAW DFT code. That relaxed the cell's atoms again at its volume, to 0.003 eV/Å, and found its force constants by perturbation theory, at 300 eV and Γ. They were interpolated to 4×4×4 wavevectors. The long-ranged forces of the Born charges are left out in this cell, where the filled and empty levels at that k-point, which may be a defect's, lie within 0.5 eV, and the levels there are smeared by 0.05 eV. A mode's diffusivity sums its couplings to the others by the heat flux, and we gave that sum's delta function a Gaussian's standard deviation of 0.32 meV, which is four spacings of the lower half of the modes. The modes have Bose–Einstein statistics, and the structure is frozen at every temperature. Anharmonicity, the long free paths of sound waves, any electrons' heat and a film's interfaces are left out.", "known_error": "It usually reads low, and it failed its check on changes. For about 35 chalcogenide glasses and films at room temperature, it gave a median of about 0.75 of the measured value, and 0.6 to 1.15 for eight in ten. Most bulk selenides read about 0.7, as did Ge₂Sb₂Te₅, the best-measured film, while one laboratory's films and two Te-rich glasses mostly read high. It followed the changes among bulk Ge–Ga–Se glasses, but among like tellurides it did worse than assuming none. Other temperatures are unchecked, and many such glasses soften or crystallise below 600 K.", "at_300_k_w_per_m_k": 0.15, "along_x_y_and_z_at_300_k_w_per_m_k": [0.141, 0.145, 0.163], "by_temperature_w_per_m_k": {"100 K": 0.138, "150 K": 0.145, "200 K": 0.148, "250 K": 0.149, "300 K": 0.15, "400 K": 0.15, "500 K": 0.151, "600 K": 0.151}}, "run_times": ["r²SCAN+rVV10 relaxation, perturbation theory and Allen–Feldman sums in our DFT code (100 atoms): 922 s on 16 vCPUs (AMD EPYC)."]}